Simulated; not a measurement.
{"material": "amorphous Fe₄₉Co₃₁B₂₀", "nominal_atomic_percent": {"B": 20.0, "Co": 31.0, "Fe": 49.0}, "how_its_cells_were_made": "The learned potential PET-OMat-S 1.0 cooled 4 melts of about 100 atoms (starting temperature 2400 to 2800 K) at 67 to 78 K/ps, with its pressure corrected to DFT's, to 45% of their starting temperature, and then to 300 K in a few ps. VASP, in r²SCAN at one k-point, with collinear spin from a ferromagnetic start, then relaxed each glass's atoms and volume at 0 K. So fast a quench leaves more disorder than a real glass has, and the composition may really crystallise or unmix.", "cell": "Number 1 of 4. One cell's values scatter about the glass's.", "atoms_in_the_cell": {"B": 20, "Co": 30, "Fe": 48}, "structure": {"method": "A learned potential's quench, relaxed in r²SCAN by VASP.", "cubic_cell_side_angstrom": 10.019, "positions_angstrom": {"B": [[6.64, 0.98, 3.95], [3.82, 9.9, 9.76], [6.27, 4.43, 1.68], [8.95, 2.19, 8.29], [3.06, 8.53, 7.52], [6.04, 9.53, 6.85], [0.1, 1.95, 4.73], [5.19, 8.5, 2.16], [0.83, 8.05, 5.42], [5.64, 2.44, 4.15], [6.14, 4.43, 8.74], [7.03, 8.08, 6.95], [0.71, 2.43, 8.91], [6.95, 4.88, 7.27], [8.11, 7.23, 9.87], [0.72, 9.39, 0.47], [3.85, 1.85, 6.79], [7.33, 1.17, 1.53], [3.05, 4.77, 8.09], [8.39, 6.42, 4.08]], "Co": [[5.23, 7.69, 6.08], [9.85, 6.15, 5.66], [0.03, 5.56, 2.88], [7.04, 5.5, 0.21], [5.34, 1.4, 2.3], [9.62, 5.87, 0.31], [2.23, 8.74, 9.35], [6.36, 7.81, 0.59], [9.71, 3.12, 3.2], [8.43, 4.32, 1.65], [2.49, 5.3, 6.14], [1.61, 1.24, 0.48], [6.2, 6.62, 8.3], [4.93, 5.17, 6.86], [5.44, 0.95, 8.27], [0.82, 3.92, 1.18], [2.88, 5.41, 1.88], [8.66, 3.83, 9.33], [6.94, 9.42, 2.61], [4.51, 3.17, 8.2], [3.12, 2.78, 1.84], [6.41, 3.92, 5.39], [7.19, 2.85, 2.88], [2.23, 3.11, 7.27], [6.9, 2.84, 7.7], [2.97, 7.67, 5.67], [6.28, 7.5, 3.8], [8.1, 2.08, 5.18], [8.58, 4.46, 4.53], [4.16, 1.79, 0.14]], "Fe": [[8.73, 3.94, 6.78], [9.97, 0.33, 8.8], [9.13, 8.25, 6.72], [4.91, 8.67, 8.44], [3.25, 9.92, 1.86], [9.97, 7.93, 9.26], [8.61, 9.27, 0.95], [2.48, 3.45, 9.65], [9.34, 1.95, 0.99], [0.72, 3.87, 5.41], [1.42, 1.67, 3.04], [1.3, 7.07, 7.44], [4.39, 5.82, 4.52], [8.73, 0.84, 3.19], [7.97, 0.6, 7.08], [3.89, 7.7, 0.56], [4.91, 9.46, 4.1], [4.04, 3.42, 5.47], [5.77, 1.42, 5.91], [1.69, 6.52, 4.13], [4.49, 4.89, 0.02], [2.08, 1.52, 5.53], [1.31, 7.53, 1.63], [0.65, 4.7, 8.1], [7.34, 9.31, 5.11], [9.44, 8.1, 3.78], [2.28, 4.02, 3.67], [5.26, 6.26, 1.96], [4.79, 3.87, 2.96], [0.6, 9.65, 2.42], [2.67, 0.99, 8.28], [7.55, 8.87, 8.74], [3.68, 6.7, 8.17], [0.22, 1.82, 6.85], [5.77, 10.0, 0.51], [3.91, 9.91, 6.25], [8.18, 6.94, 2.0], [1.37, 9.46, 6.89], [3.71, 1.56, 3.93], [6.33, 2.9, 0.34], [2.18, 9.39, 4.26], [3.55, 7.66, 3.07], [7.23, 6.32, 5.82], [8.57, 6.23, 8.02], [6.77, 5.27, 3.47], [7.63, 1.17, 9.45], [1.97, 6.01, 9.73], [9.86, 0.0, 5.16]]}}, "density": {"method": "The volume that VASP's r²SCAN gave after the learned potential's quench.", "known_error": "Against 31 measured amorphous metals it was 3% high on average, and its root-mean-square error in a change was 9%.", "g_per_cm3": 7.7}}